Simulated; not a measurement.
{"formula": "Sr3MgAg3", "space_group": "C2/m", "property": "orbital make-up of the electronic states", "method": {"name": "r²SCAN, with Löwdin's projections of the states", "program": "our DFT code", "known_error": "In our tests on 61 crystals, our DFT code and VASP agreed within 0.05 eV on a centre and 1 point on a share nine times in ten, but another choice of orbitals often changes a share by 10 to 60% of itself, and typically moves a centre by 0.1 eV, or by 0.3 for an early metal's d and 0.7 for a metal's p."}, "notes": ["Our DFT code projects the states on free atoms' orbitals, made orthogonal by Löwdin's method, and our own script averages over energy, so counts and shares are approximate.", "A shell's centre is the mean energy of the middle 80% of its filled states, over all its element's atoms, and its marks are the means around their 10% and 90% points. Its count includes its share of the bonds, so a formally empty shell has one too.", "Energies are from the Fermi level, and states are counted down to −12 eV. A shell may have gaps between its marks, so its centre is a mean and needn't be a level. Weight in a distant band can pull a mark far out, and the centre too.", "Densities of states are of both spins, and are converged to about 5%, except beside narrow peaks and in dips. Those at the Fermi level are averaged over about 0.1 eV, so beside a steep edge they take in its tail.", "The empty d shell of Sr is projected on for the shares, and not for the counts.", "The d shell of Sr is wide enough to take in part of the neighbours' states, so its weight at the Fermi level can be too high."], "caution": "Some of these results are doubtful; see the notes after them.", "structure": {"cell": {"a": 12.445, "b": 4.59, "c": 15.907, "beta": 110.36}, "sites": [["Sr", "4i", 0.0175, 0, 0.3783], ["Sr", "4i", 0.1037, 0, 0.9225], ["Sr", "4i", 0.2403, 0, 0.2306], ["Mg", "4i", 0.2587, 0, 0.5842], ["Ag", "4i", 0.3776, 0, 0.4582], ["Ag", "4i", 0.3977, 0, 0.9227], ["Ag", "4i", 0.4542, 0, 0.7632]], "relaxed_in": "r²SCAN", "starting_structure": "a calculated one from the Alexandria database"}, "values": {"filled_shells": {"Ag 4d": {"electrons_per_atom": 9.9, "centre_eV": -5.08, "lower_mark_eV": -5.6, "upper_mark_eV": -4.5}}, "states_at_the_fermi_level_per_eV_per_atom": 0.52, "mean_states_per_eV_per_atom_in_ranges_from_the_fermi_level": {"−1.5 to 0 eV": 0.4, "−0.3 to 0 eV": 0.48, "0 to 0.3 eV": 0.65, "0 to 1.5 eV": 0.84}, "shares_at_the_fermi_level_percent": {"Sr 4d": 53, "Ag 4d": 2, "the rest": 45}, "states_at_the_fermi_level_per_eV_per_atom_of_its_element": {"Sr 4d": 0.64, "Ag 4d": 0.025}}, "ground_state": {"method": "r²SCAN", "program": "our DFT code", "energy_above_hull_meV_per_atom": 14, "magnetic_order": "none"}, "notes_on_the_results": {"notes": ["Within 1.5 eV of the Fermi level the density of states, per eV and atom and averaged over about 0.1 eV, is highest (1.02) at +1.15 eV. Within 1.5 eV of the Fermi level it is lowest (0.29) at the lower end of that range.", "The rest of the states lies in shells that aren't named, such as most elements' outer s, or in no orbital, as between the atoms. At the Fermi level it is so large that the named shells are a poor description. Most metals' empty p shells aren't projected on, so their neighbours' counts and shares take in part of that weight."]}, "run_times": {"this_property": ["Our DFT code, r²SCAN single point with density of states, 2 runs (14 atoms, 8×8×8 k-mesh, 16×16×16 k-mesh for the density of states): 4.7 to 5.2 min each on 16 vCPUs (AMD EPYC).", "Of these, the runs added for the analysis of the shells (methods run: r²SCAN) used 83 vCPU-minutes.", "Of these, the runs added for the analysis of the Fermi level (methods run: r²SCAN) used 76 vCPU-minutes.", "A calculation may also rest on runs that weren't added for it."]}}